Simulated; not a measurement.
{"formula": "NaSbO3", "space_group": "R-3", "property": "infrared spectrum", "method": {"name": "r²SCAN, from the harmonic vibrations at Γ and the Born charges", "program": "dft", "known_error": "In our tests of r²SCAN on 200 measured infrared and Raman lines of 41 crystals, half of the frequencies were within 1.6% and nine in ten within 7%, soft ones worst, but no intensity was compared with a measurement."}, "notes": ["By symmetry, the optical modes are 5Ag + 5Eg, seen in Raman spectra alone; and 4Au + 4Eu, seen in infrared spectra alone.", "Only a few kinds of bond are examined in naming a mode's motion, so it may also stretch others.", "The lines are at their harmonic, transverse frequencies. Stability away from Γ wasn't calculated. Intensities are areas, averaged over directions and for a mole of the formula as it's written. A relative one has the largest as 100, and is null where symmetry forbids the line. Brackets give the direction of the field that is absorbed. Only the main shares of the kinetic energy are given.", "The values leave out spin–orbit coupling.", "The remaining notes are on the crystal's structure and ground state.", "The gap in r²SCAN is typically 20 to 30% too narrow, by our tests."], "caution": "The crystal's structure or ground state is in some doubt; see the notes after the results.", "structure": {"cell": {"a": 5.313, "c": 15.901}, "sites": [["Na", "6c", 0, 0, 0.1396], ["Sb", "6c", 0, 0, 0.3393], ["O", "18f", 0.0102, 0.3881, 0.9295]], "relaxed_in": "r²SCAN", "starting_structure": "a measured one from the Crystallography Open Database"}, "values": {"infrared_active_lines": 8, "strongest_line_cm-1": 509, "its_intensity_km_per_mol": 860, "total_intensity_km_per_mol": 2493, "highest_polar_longitudinal_frequency_cm-1": 693, "lines": [{"frequency_cm-1": 156, "symmetry": "Ag", "relative_intensity": null, "raman_active": true, "kinetic_energy": "Sb 79%, Na 17%"}, {"frequency_cm-1": 180, "symmetry": "Eu (⊥ c)", "relative_intensity": 5, "raman_active": false, "kinetic_energy": "Na 87%"}, {"frequency_cm-1": 197, "symmetry": "Au (∥ c)", "relative_intensity": 13, "raman_active": false, "kinetic_energy": "Na 69%, O 28%"}, {"frequency_cm-1": 203, "symmetry": "Eg", "relative_intensity": null, "raman_active": true, "kinetic_energy": "Na 82%, O 18%"}, {"frequency_cm-1": 205, "symmetry": "Ag", "relative_intensity": null, "raman_active": true, "kinetic_energy": "Na 81%, Sb 16%"}, {"frequency_cm-1": 232, "symmetry": "Eg", "relative_intensity": null, "raman_active": true, "kinetic_energy": "O 80%, Na 15%"}, {"frequency_cm-1": 296, "symmetry": "Au (∥ c)", "relative_intensity": 0, "raman_active": false, "kinetic_energy": "O 73%, Na 19%"}, {"frequency_cm-1": 303, "symmetry": "Ag", "relative_intensity": null, "raman_active": true, "kinetic_energy": "O 98%"}, {"frequency_cm-1": 312, "symmetry": "Eg", "relative_intensity": null, "raman_active": true, "kinetic_energy": "Sb 90%"}, {"frequency_cm-1": 318, "symmetry": "Eu (⊥ c)", "relative_intensity": 71, "raman_active": false, "kinetic_energy": "O 88%"}, {"frequency_cm-1": 490, "symmetry": "Eg", "relative_intensity": null, "raman_active": true, "kinetic_energy": "O 100%", "motion": "stretches Sb–O"}, {"frequency_cm-1": 509, "symmetry": "Eu (⊥ c)", "relative_intensity": 100, "raman_active": false, "kinetic_energy": "O 90%", "motion": "stretches Sb–O"}, {"frequency_cm-1": 556, "symmetry": "Eu (⊥ c)", "relative_intensity": 59, "raman_active": false, "kinetic_energy": "O 95%", "motion": "stretches Sb–O"}, {"frequency_cm-1": 580, "symmetry": "Au (∥ c)", "relative_intensity": 39, "raman_active": false, "kinetic_energy": "O 74%, Sb 26%", "motion": "stretches Sb–O"}, {"frequency_cm-1": 601, "symmetry": "Ag", "relative_intensity": null, "raman_active": true, "kinetic_energy": "O 96%", "motion": "stretches Sb–O"}, {"frequency_cm-1": 652, "symmetry": "Ag", "relative_intensity": null, "raman_active": true, "kinetic_energy": "O 99%", "motion": "stretches Sb–O"}, {"frequency_cm-1": 657, "symmetry": "Eg", "relative_intensity": null, "raman_active": true, "kinetic_energy": "O 96%", "motion": "stretches Sb–O"}, {"frequency_cm-1": 661, "symmetry": "Au (∥ c)", "relative_intensity": 2, "raman_active": false, "kinetic_energy": "O 99%", "motion": "stretches Sb–O"}]}, "ground_state": {"method": "r²SCAN", "program": "dft", "energy_above_hull_meV_per_atom": 0, "magnetic_order": "none"}, "notes_on_the_results": {"notes": ["The Born charges, as means over directions and each element's atoms, are 1.14 for Na, 4.14 for Sb and −1.76 for O. A line's dipole needn't follow from the mean Born charges, since their principal values run from 2.67 to 4.88 for Sb and from −2.55 to −1.20 for O.", "The remaining notes are on the crystal's structure and ground state.", "Learned potentials relaxed some other structures of this formula and put them higher, and DFT didn't calculate them, so one may still be lower."]}, "run_times": {"this_property": ["r²SCAN DFPT Γ-point phonons, permittivity and Born charges with their ground state (10 atoms, 81 k-points, further k-points of its own for the field's response): 28 s on 4 vCPUs (AMD EPYC 9R45)."]}}